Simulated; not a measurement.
{"property": "adsorption energy", "adsorbate": "N2", "adsorbate_name": "nitrogen", "adsorbate_formula": "N2", "surface": "θ-TaN(0001), with a full layer of NH in the places of the next N", "series": ["Adsorption of light diatomic gases on θ-TaN(0001), with a full layer of NH in the places of the next N, changing the molecule", "Adsorption of N2 on NHx-ended nitrides, changing the nitride"], "definition": "The energy of the slab with one adsorbate, less those of the relaxed clean slab and the free adsorbate, so that a negative one means binding. It has no zero-point, thermal or spin–orbit term.", "method": "Plane-wave PAW DFT, with a dipole correction and Gaussian smearing of 0.2 eV, extrapolated to none. r²SCAN+rVV10 relaxed the slabs at a cutoff of 570 eV with a shifted 2×2 mesh, and their energies are single points with a shifted 3×3 mesh. rev-vdW-DF2 and vdW-DF2 each relaxed the lowest structure and its references again, with no search of its own (so a looser form may be lower in it) and with the slab scaled to its own lattice, at 510 eV (570 for vdW-DF2). The free adsorbate is in a box, at Γ with 0.01 eV of smearing. The DFT code's cutoffs are the middle of a smooth edge, and its single points have its search for lower electronic states. The slab's runs have no spin.", "slab": "The slab was cut from the bulk crystal, with 7 atomic layers, and Ta outermost on both sides. The lowest 3 are held at the bulk's places. Its cell has 48 Ta, 48 N and 12 H, and one adsorbate on one side, which is 1.12 per nm².", "search": "The learned potential PET-MAD with D3 and another learned potential proposed poses from 208 starts and 24 further moves. DFT took a few steps in 10 trials, and went on to relax 4. The search was for the whole molecule, and didn't look for its reactions, whose products may lie much lower. Starts were put in contact, so a barrier may lie between the gas and a structure here.", "known_errors": "This sort of face wasn't checked against measurements. On others r²SCAN+rVV10 mostly bound small adsorbates too strongly, with mean errors of 23% for atoms, radicals and CO on bare metals, 31% for other molecules there and 41% on bare conducting compounds. Against the RPA on its own structures, on Cu, Ru, Mo and TiN, r²SCAN+rVV10 bound molecules more strongly by 0.42 eV on average (44%, in 38 cases), and atoms and radicals by 0.45 eV (12%, in 17). rev-vdW-DF2 did so by 21% and 13%. In 70 random cases, two searches that were at least as thorough as this one differed by over 0.05 eV in five (by up to 1.2 eV, or about 50%), and in a sixth only one of them found a minimum with the molecule whole. So a lower structure is missed in a few per cent or more. In 25 cases, 1.3 to 2 times the area moved the energy by 0.02 eV on average (1%), and 0.19 at most. On ten metallic faces two more held layers moved CO's and O's energies by 0.06 eV on average (2%), and by 0.13 at most.", "notes": ["θ-TaN has the structure of WC, and isn't the usual hexagonal phase, ε. Barrier films are mostly cubic or amorphous. The full, ordered layer is an idealised ending."], "adsorption_energy_eV": {"r²SCAN+rVV10": -0.12, "rev-vdW-DF2": -0.1, "vdW-DF2": -0.13}, "agreement": "The 3 functionals agree on the sign. They span 0.03 eV, or 25% of r²SCAN+rVV10's value.", "in_r²SCAN+rVV10": {"geometry": {"about": "A bond here is a distance within 0.4 Å of the sum of two covalent radii, or 0.3 Å with H.", "binding": "No atom of it is within bonding distance of the surface, and it has no ordinary hydrogen bond.", "pair_that_comes_nearest_to_a_bond_ang": {"adsorbate N to surface H": 2.53}, "height_of_its_lowest_N_over_the_outermost_N_ang": 3.2, "its_most_changed_bonds_free_and_adsorbed_ang": {"N–N": [[1.092, 1.094]]}, "largest_move_in_the_slab_but_for_H_ang": {"N": 0.0}, "shortest_distance_to_its_periodic_images_ang": 9.06}, "parts_of_the_energy_eV": {"straining_the_slab": 0.0, "straining_the_adsorbate": 0.0, "joining_the_two_in_those_shapes": -0.12}, "rVV10's_term_within_the_whole_eV": -0.09, "bader_charges_e": {"net_on_the_adsorbate's_atoms": -0.02}, "dipole_of_the_free_adsorbate_debye": 0.0, "work_function_clean_and_covered_eV": [2.97, 2.99], "vibrations": {"about": "Harmonic and unscaled. The slab is fixed. Modes against the surface are rough, and those under 100 cm⁻¹ aren't listed.", "free_per_cm": [2430], "adsorbed_per_cm": [2405], "change_of_zero_point_energy_on_adsorption_eV": 0.01}, "structure": {"about": "In Å, from the slab's nearest atom, with z along the outward normal.", "cell_ang": [[10.15, 0.0, 0.0], [-5.075, 8.79, 0.0], [0.0, 0.0, 28.0]], "adsorbate": ["N -1.20 1.95 2.19", "N -0.58 1.05 2.23"], "nearest_atoms_of_the_slab": ["H 0.00 0.00 0.00", "H -2.58 1.50 0.00", "H -0.01 2.98 0.00", "N -0.02 0.02 -1.01", "N -2.56 1.48 -1.01", "N -0.02 2.95 -1.01", "H -2.55 4.42 0.00", "H 2.52 1.49 0.00", "H -2.55 -1.44 0.00", "N -2.56 4.41 -1.01"]}}, "as_the_other_functionals_relaxed_it": {"rev-vdW-DF2": {"lattice_longer_by_percent": 0.3, "distance_from_its_N_to_H_ang": 2.56}, "vdW-DF2": {"lattice_longer_by_percent": 2.7, "distance_from_its_N_to_H_ang": 2.57}}, "orbital_levels_from_the_vacuum_eV": {"about": "An empty level within 1.2 eV of the vacuum is left out.", "r²SCAN+rVV10": {"free_adsorbate": {"highest_filled": -10.7, "lowest_empty": -1.54}}}, "runs_below": "They are those on the slab with its adsorbate, and any that ran out of memory. The references' had like inputs, and are left out with their warnings. The first steps were stopped after six on purpose, which the DFT code can call a failure.", "run_times": ["relaxations with a learned potential, and not DFT (110 atoms): 24 s on one shared H100.", "search for poses with the learned potential PET-MAD-S 1.6.0 and D3 (110 atoms): 719 s on 16 vCPUs (AMD EPYC).", "r²SCAN+rVV10 first steps from several poses in the DFT code, 3 runs (110 atoms): 555 to 1,021 s each on 8 vCPUs (AMD EPYC, Intel Xeon).", "r²SCAN+rVV10 relaxation, 2 runs (110 atoms): 156 to 252 s each on 8 vCPUs (AMD EPYC).", "r²SCAN+rVV10 forces at displaced structures, for vibrations, in the DFT code (110 atoms): 1,532 s on 8 vCPUs (AMD EPYC).", "run in the DFT code that needed more memory, 2 runs: 1,082 to 2,179 s each on 8 vCPUs (AMD EPYC, Intel Xeon).", "r²SCAN+rVV10 single point (110 atoms): 526 s on 16 vCPUs (AMD EPYC).", "r²SCAN+rVV10 single point (110 atoms): 623 s on 8 vCPUs (AMD EPYC).", "rev-vdW-DF2 relaxation (110 atoms): 692 s on 8 vCPUs (Intel Xeon).", "rev-vdW-DF2 single point (110 atoms): 266 s on 8 vCPUs (Intel Xeon).", "vdW-DF2 relaxation (110 atoms): 657 s on 8 vCPUs (Intel Xeon).", "vdW-DF2 single point (110 atoms): 359 s on 8 vCPUs (Intel Xeon)."]}